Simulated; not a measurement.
{"formula": "CsB7O10(OH)2", "space_group": "C2/c", "property": "band gap", "method": {"name": "HSE06, without phonons or spin–orbit coupling, but for the values that name the coupling", "program": "dft"}, "notes": ["HSE06's band edges were sought on its k-mesh, at points where the ground state's bands lie at or near their edges, and where its own levels pointed to a narrower gap. So a place that symmetry doesn't fix is usually taken from those bands, and is only rough.", "Coordinates of k are in the reciprocal axes of the conventional cell."], "structure": {"cell": {"a": 9.111, "b": 9.582, "c": 11.967, "beta": 97.97}, "sites": [["Cs", "4e", 0, 0.1874, 0.25], ["H", "8f", 0.1438, 0.4619, 0.8083], ["B", "4e", 0, 0.7785, 0.25], ["B", "8f", 0.078, 0.1631, 0.9485], ["B", "8f", 0.1096, 0.3359, 0.5952], ["B", "8f", 0.2241, 0.4976, 0.4659], ["O", "8f", 0.0136, 0.2648, 0.5155], ["O", "8f", 0.0767, 0.134, 0.8389], ["O", "8f", 0.1109, 0.3135, 0.7069], ["O", "8f", 0.1321, 0.4718, 0.3686], ["O", "8f", 0.1665, 0.0967, 0.0351], ["O", "8f", 0.212, 0.4269, 0.5632]], "relaxed_in": "r²SCAN", "starting_structure": "a measured one from the Crystallography Open Database"}, "values": {"band_gap_eV": 7.69, "gap_type": "indirect, but nearly direct", "valence_top_at": "near k = (0, 0.33, 0)", "conduction_bottom_at": "Γ", "least_direct_gap_eV": 7.71, "least_direct_gap_at": "Γ", "band_gap_with_spin_orbit_eV": 7.69}, "ground_state": {"method": "r²SCAN", "program": "dft", "energy_above_hull_meV_per_atom": 0, "band_gap_eV": 6.56, "magnetic_order": "none"}, "notes_on_the_results": {"notes": ["At their nearest, the two edges' k-points lie 0.22 Å⁻¹ apart.", "Spin–orbit coupling doesn't change the gap in r²SCAN on this structure, and so is taken not to change HSE06's."], "on_the_method": {"known_error": "In our tests on 19 crystals other than halides to which it gave over 6 eV, HSE06 missed the measured gap, mostly an edge of absorption, by 0.65 eV on average, and was usually too narrow."}}, "run_times": {"this_property": ["HSE06 single point with band energies (44 atoms, 12 k-points, bands at 4 k-points): 34 s on 16 vCPUs (AMD EPYC).", "r²SCAN+SOC single point with band energies (44 atoms, 18 k-points, with a search for the band edges over many further k-points): 30 s on 16 vCPUs (AMD EPYC).", "Together these used 17 vCPU-minutes.", "Of these, the runs added for a study of the band edges with spin–orbit coupling (methods run: r²SCAN+SOC) used 8.0 vCPU-minutes.", "A calculation may also rest on runs that weren't added for it."]}}